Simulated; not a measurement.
{"formula": "YZrRu6B4", "space_group": "Pmmm", "property": "orbital make-up of the electronic states", "method": {"name": "r²SCAN, with Löwdin's projections of the states", "program": "our DFT code", "known_error": "In our tests on 61 crystals, our DFT code and VASP agreed within 0.05 eV on a centre and 1 point on a share nine times in ten, but another choice of orbitals often changes a share by 10 to 60% of itself, and typically moves a centre by 0.1 eV, or by 0.3 for an early metal's d and 0.7 for a metal's p."}, "notes": ["Our DFT code projects the states on free atoms' orbitals, made orthogonal by Löwdin's method, and our own script averages over energy, so counts and shares are approximate.", "A shell's centre is the mean energy of the middle 80% of its filled states, over all its element's atoms, and its marks are the means around their 10% and 90% points. Its count includes its share of the bonds, so a formally empty shell has one too.", "Energies are from the Fermi level, and states are counted down to −12 eV, or −17 for Y 4d, Zr 4d and B 2p. A shell may have gaps between its marks, so its centre is a mean and needn't be a level. Weight in a distant band can pull a mark far out, and the centre too.", "Densities of states are of both spins, and are converged to about 5%, except beside narrow peaks and in dips. Those at the Fermi level are averaged over about 0.1 eV, so beside a steep edge they take in its tail.", "The rest of the states lies in shells that aren't named, such as most elements' outer s, or in no orbital, as between the atoms. Most metals' empty p shells aren't projected on, so their neighbours' counts and shares take in part of that weight.", "The d shell of Y is wide enough to take in part of the neighbours' states, so its weight in the filled states and at the Fermi level can be too high."], "caution": "The crystal's structure or ground state is in some doubt; see the notes after the results.", "structure": {"cell": {"a": 2.998, "b": 5.459, "c": 9.403}, "sites": [["Y", "1a", 0, 0, 0], ["Zr", "1g", 0, 0.5, 0.5], ["Ru", "1d", 0.5, 0, 0.5], ["Ru", "1f", 0.5, 0.5, 0], ["Ru", "4v", 0.5, 0.258, 0.2584], ["B", "2q", 0, 0, 0.3311], ["B", "2r", 0, 0.5, 0.1657]], "relaxed_in": "r²SCAN", "starting_structure": "a calculated one, made by putting other elements into a structure from the Materials Project or the Crystallography Open Database and relaxing it with the learned potential PET-OMat"}, "values": {"filled_shells": {"Y 4d": {"electrons_per_atom": 1.9, "centre_eV": -2.38, "lower_mark_eV": -6.0, "upper_mark_eV": -0.7}, "Zr 4d": {"electrons_per_atom": 2.8, "centre_eV": -2.27, "lower_mark_eV": -5.0, "upper_mark_eV": -0.5}, "Ru 4d": {"electrons_per_atom": 7.2, "centre_eV": -2.81, "lower_mark_eV": -6.0, "upper_mark_eV": -0.6}, "B 2p": {"electrons_per_atom": 2.4, "centre_eV": -4.02, "lower_mark_eV": -6.1, "upper_mark_eV": -1.4}}, "states_at_the_fermi_level_per_eV_per_atom": 0.73, "mean_states_per_eV_per_atom_in_ranges_from_the_fermi_level": {"−1.5 to 0 eV": 0.95, "−0.3 to 0 eV": 0.63, "0 to 0.3 eV": 0.7, "0 to 1.5 eV": 0.38}, "shares_at_the_fermi_level_percent": {"Ru 4d": 77, "Zr 4d": 8, "B 2p": 6, "Y 4d": 4, "the rest": 4}, "states_at_the_fermi_level_per_eV_per_atom_of_its_element": {"Y 4d": 0.34, "Zr 4d": 0.74, "Ru 4d": 1.13, "B 2p": 0.14}}, "ground_state": {"method": "r²SCAN", "program": "our DFT code", "energy_above_hull_meV_per_atom": 31, "magnetic_order": "ferromagnetic"}, "notes_on_the_results": {"notes": ["Within 1.5 eV of the Fermi level the density of states, per eV and atom and averaged over about 0.1 eV, is highest (1.31) at −1.35 eV. It stays above half of that from −2.08 to −0.43 eV, which reaches beyond those 1.5 eV. Within 1.5 eV of the Fermi level it is lowest (0.25) at +1.00 eV.", "The remaining notes are on the crystal's structure and ground state.", "DFT often gives a metal weak moments that the real one lacks, so this one's may not be real."]}, "run_times": {"this_property": ["Our DFT code, r²SCAN single point with density of states, 2 runs (12 atoms, 1,848-point k-mesh for the density of states, spin-polarised): 69 s (336 k-points) and 2.2 min (1,080 k-points) on 16 vCPUs (AMD EPYC)."]}}